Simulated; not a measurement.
{"formula": "RbNaTaCl6", "space_group": "P-31c", "property": "Bader charges", "method": {"name": "r²SCAN+rVV10, with Bader's analysis of the density", "program": "our DFT code", "known_error": "In our tests on over 100 crystals, our DFT code's and VASP's mean charges of an element differed by 0.01 e in the median, and by about 0.3 e at most, in perchlorates, where our DFT code's match a calculation with all the electrons."}, "notes": ["A Bader charge is not an oxidation state: in a salt it's usually smaller, and in an alloy it also counts how the atoms share the space.", "Our own script averages the atoms' charges, and gives any maximum of the density on a bond between two like atoms of a non-metal or metalloid to those atoms.", "The values leave out spin–orbit coupling.", "The remaining notes are on the crystal's structure and ground state.", "Without a U, the gap in r²SCAN+rVV10 of a compound with moments on an open d shell can be several times too narrow.", "The magnetic orders were compared without spin–orbit coupling, which is strong on Ta, and can change which is lowest.", "r²SCAN+rVV10 can choose the wrong magnetic order, or give one to a crystal that really has none."], "caution": "The crystal's structure or ground state is in some doubt; see the notes after the results.", "values": {"mean_charges_e": {"Rb": 0.89, "Na": 0.88, "Ta": 2.32, "Cl": -0.68}, "mean_basin_volumes_Å3": {"Rb": 28.8, "Na": 9.1, "Ta": 12.3, "Cl": 34.4}}, "structure": {"cell": {"a": 6.816, "c": 13.714}, "sites": [["Rb", "2b", 0, 0, 0], ["Na", "2c", "1/3", "2/3", 0.25], ["Ta", "2d", "2/3", "1/3", 0.25], ["Cl", "12i", 0.038, 0.3873, 0.647]], "relaxed_in": "r²SCAN+rVV10", "starting_structure": "a calculated one from the Alexandria database"}, "ground_state": {"method": "r²SCAN+rVV10", "program": "our DFT code", "energy_above_hull_meV_per_atom": 86, "magnetic_order": "ferromagnetic", "kind_of_order_is_decided_in_this_method": false}, "notes_on_the_results": {"notes": ["The basins leave out 7% of the cell, where the density is under 0.001 electrons per bohr³.", "The remaining notes are on the crystal's structure and ground state.", "The magnetic order is undecided, since the lowest states are too close to rank with confidence.", "A distortion to a lower symmetry strains the crystal by up to 0.6% and shifts atoms by up to 0.04 Å, which is averaged out in the structure that is given."]}, "run_times": {"this_property": ["Our DFT code, r²SCAN+rVV10 single point with Bader charges (18 atoms, 75 k-points, spin-polarised): 59 s on 16 vCPUs (Intel Xeon)."]}}